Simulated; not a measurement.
{"molecule": "CBrI", "what": "The cross section and rate for the ionisation of bromoiodomethylene by electrons, with its polarisability, in the gas", "formula": "CBrI", "about": "Each species is calculated as one molecule in vacuum, in its lowest form found. Molecules are chosen to fill series, and some have never been made.", "series": ["The ions of MBrI, in the gas", "The ions of CIX, in the gas", "The ions of CBrX, in the gas", "The ions of CHₙBrI, in the gas", "The ions of CFₙBrI, in the gas", "The ions of CClₙBrI, in the gas", "The ions of CBrₙI, in the gas", "The ions of CBr₂₋ₙIₙ, in the gas", "The ions of CBrIₙ, in the gas"], "method": {"structure": "The lowest form found of the neutral, a singlet, from starts that the learned potential OrbMol-v2 proposed. It was relaxed in ωB97X-D3(BJ), in PySCF.", "cross_section": "The binary-encounter-Bethe (BEB) model of Kim and Rudd (Phys. Rev. A 50, 3954), a formula with no fitted constant, on the binding and kinetic energies of Hartree–Fock orbitals from PySCF 2.15.1. Those are in def2-TZVP. The level with the largest share (86%) of the orbital that ωB97X-D3(BJ)'s ion lacks is moved to ωB97M-V's vertical ionisation energy, as is any that lies above that, and the others keep Hartree–Fock's energies, which are often too deep. The rates depend strongly on those levels, so they're rougher than the peak. It's the total over all the ions that a collision gives, but leaves out excitation followed by autoionisation. Orbitals of like energies are listed together. Atoms beyond Ne have that basis uncontracted, and SBKJC core potentials, after Huo and Kim (Chem. Phys. Lett. 319, 576). Ionisation from those cores is left out.", "on_G₀W₀'s_levels": "The same sum, on ωB97X-D3(BJ)'s orbitals in that basis, with their binding energies from PySCF's G₀W₀ (density-fitted, by analytic continuation), and with no level moved. Each estimates a band of the photoelectron spectrum, without spin–orbit coupling, though beyond about 20 eV a real band often breaks up into satellites. Levels that DFT puts deeper than 40 eV only keep DFT's energies, and are marked so. A level's make-up is Löwdin's, in the free atoms' orbitals.", "dipole_and_polarisability": "ωB97M-V without its VV10 term, in PySCF, with all electrons in x2c-TZVPPall and diffuse functions. The polarisability is the electronic part alone, from the dipole in small static fields."}, "checks_against_measurements": ["On 13 measured peak cross sections of main-group molecules (etchants, CO2 and halides of Si, Ga, Ge and Sn), BEB on Hartree–Fock's levels is off by a mean of 1.54 Å² (20.6%), and it misses the limits that were set beforehand (20% in values, 50% in their differences, and 85% of those with the right sign). Its mean signed error is -9.8%, and its largest is 3.71 Å². Its differences between related molecules are 38% off, and 10 of the 11 that are clearly not zero have the right sign. On those 13, BEB on G₀W₀'s levels is off by 22.7%, and misses the limits too. On 7 more (alcohols, oxides of nitrogen and C2H2), which are too few to judge, the two are off by 12.5% and 20.6%, or 16.1% and 19.5% with a rough value for SiMe4.", "The rates, and the cross sections away from the peak, aren't checked.", "On 240 measured photoelectron bands up to 20 eV, of 50 small closed-shell molecules with no metal (matched in order), G₀W₀ is off by a mean of 0.24 eV (1.6%) and at most 1.0 eV, which passes the limit of 3% that was set beforehand. On 58 measured first bands of closed shells, many with heavy atoms, G₀W₀ is off by a mean of 0.15 eV (1.3%) and at most 0.5 eV, which passes the limit of 3% that was set beforehand. Radicals' aren't checked.", "On 16 measured polarisabilities (of hydrides, halides, three metallocenes and OsO4), ωB97M-V is off by a mean of 0.31 Å³ (3.6%), which passes the limit of 6% that was set beforehand, as do its trends. It had no case like this one, so this counts as unchecked."], "vertical_ionisation_energy_eV": {"ωB97M-V": 9.13, "PBE0-D3(BJ)": 8.97, "r²SCAN-D4": 8.88, "B2GP-PLYP-D3(BJ)": 8.97, "CCSD(T)": 9.06}, "Hartree–Fock_orbitals_[binding_eV,kinetic_eV,electrons]": [[9.8, 24.3, 2, "moved to the ionisation energy"], [10.6, 18.9, 2], [10.8, 14.5, 2], [13.1, 16.8, 2], [13.9, 20.4, 2], [14.5, 22.3, 2], [20.5, 28.7, 2], [26.0, 15.1, 2], [30.6, 17.6, 2], [310.1, 436.7, 2]], "BEB_cross_section_Å²": {"10 eV": 0.168, "12 eV": 0.969, "15 eV": 2.66, "20 eV": 5.4, "30 eV": 8.6, "50 eV": 10.7, "70 eV": 10.8, "100 eV": 10.0, "200 eV": 7.45, "500 eV": 4.15, "1000 eV": 2.47}, "its_peak": {"eV": 60, "Å²": 10.8}, "BEB_rate_coefficient_for_Maxwellian_electrons_m³_per_s": {"kT = 2 eV": {"value": 4.7e-16, "with_the_methods'_highest_and_lowest_ionisation_energies": [4.7e-16, 5.2e-16]}, "kT = 3 eV": {"value": 3.5e-15, "with_the_methods'_highest_and_lowest_ionisation_energies": [3.5e-15, 3.7e-15]}, "kT = 5 eV": {"value": 2e-14, "with_the_methods'_highest_and_lowest_ionisation_energies": [2e-14, 2.1e-14]}, "kT = 10 eV": {"value": 9e-14, "with_the_methods'_highest_and_lowest_ionisation_energies": [9e-14, 9.2e-14]}}, "on_G₀W₀'s_levels": {"G₀W₀_levels_[binding_eV,kinetic_eV,electrons,make-up]": [[9.2, 27.8, 2, "33% C 2p, 32% I 5p"], [10.2, 17.5, 2, "63% I 5p, 35% Br 4p"], [10.5, 15.2, 2, "73% I 5p, 25% Br 4p"], [12.6, 17.6, 2, "62% Br 4p, 22% C 2p"], [12.8, 19.8, 2, "50% Br 4p, 24% C 2p"], [13.8, 22.6, 2, "32% Br 4p, 29% C 2p"], [18.4, 30.0, 2, "35% C 2s, 21% I 5s"], [22.6, 14.6, 2, "63% I 5s"], [26.1, 17.5, 2, "64% Br 4s"], [283.5, 435.9, 2, "100% C 1s", "DFT's"]], "BEB_cross_section_Å²": {"10 eV": 0.13, "12 eV": 1.06, "15 eV": 3.01, "20 eV": 5.93, "30 eV": 9.4, "50 eV": 11.6, "70 eV": 11.6, "100 eV": 10.7, "200 eV": 7.96, "500 eV": 4.42, "1000 eV": 2.62}, "its_peak": {"eV": 59, "Å²": 11.7}, "BEB_rate_coefficient_for_Maxwellian_electrons_m³_per_s": {"kT = 2 eV": 5.2e-16, "kT = 3 eV": 3.8e-15, "kT = 5 eV": 2.2e-14, "kT = 10 eV": 9.9e-14}, "agreement": "Its first level, at 9.24 eV, is 1% above ωB97M-V's vertical ionisation energy without its spin–orbit shift. Its peak is 8% above that on Hartree–Fock's levels, and its rate at kT = 3 eV is 10% above theirs."}, "in_ωB97M-V": {"dipole_moment_D": 1.24, "mean_polarisability_Å³": 10.9}, "atoms_in_ωB97X-D3(BJ)_Å": "C 0.000 0.000 0.000; Br -1.724 -0.583 0.381; I 0.948 -1.340 -1.263", "run_times": ["ωB97X-D3(BJ) relaxations of a neutral species, with its vibrations, and its single points in four functionals and with spin–orbit coupling, and its ions at that structure, its Hartree–Fock orbitals and its dipole in small fields, in PySCF (3 atoms): 323 s on 4 vCPUs (AMD EPYC).", "a repeat of a neutral's Hartree–Fock orbitals, in PySCF (3 atoms): 9 s on 16 vCPUs (AMD EPYC).", "ωB97X-D3(BJ) single points of a neutral and its cation, with the neutral's Hartree–Fock orbitals and G0W0 levels, in PySCF (3 atoms): 24 s on 4 vCPUs (AMD EPYC)."]}